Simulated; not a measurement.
{"formula": "VIrSi", "space_group": "F-43m", "property": "spin–orbit splittings at the band edges", "method": {"name": "r²SCAN with spin–orbit coupling", "program": "dft", "known_error": "In our tests on 11 semiconductors with no atom heavier than tellurium, r²SCAN's split-off energies were typically 5% under the measured ones (in Carrier and Wei, arXiv:cond-mat/0403409), while its gaps are usually too narrow, and its spin splittings have had only one test against measurement (Sakano et al., arXiv:1205.3005)."}, "notes": ["The bands, and so the gap, were made self-consistent with spin–orbit coupling, with no atom moved.", "The remaining notes are on the crystal's structure and ground state.", "In an intermetallic compound, boride, carbide or silicide of a transition metal, the gap in r²SCAN can be too wide as well as too narrow."], "caution": "The crystal's structure or ground state is in some doubt; see the notes after the results.", "values": {"r²SCAN_gap_without_the_coupling_eV": 0.46, "r²SCAN_gap_with_the_coupling_eV": 0.39, "valence_top_at": "L", "conduction_bottom_at": "X", "valence_spin_splitting_meV": 0, "valence_spin_splitting_coefficient_α_eV_Å": "under 0.05", "conduction_spin_splitting_meV": 0, "conduction_spin_splitting_coefficient_α_eV_Å": "under 0.05"}, "structure": {"cell": {"a": 5.712}, "sites": [["V", "4a", 0, 0, 0], ["Ir", "4c", 0.25, 0.25, 0.25], ["Si", "4b", 0.5, 0.5, 0.5]], "relaxed_in": "r²SCAN", "starting_structure": "a calculated one from the Alexandria database"}, "ground_state": {"method": "r²SCAN", "program": "dft", "energy_above_hull_meV_per_atom": 62, "magnetic_order": "none"}, "notes_on_the_results": {"notes": ["Without the coupling, neither edge is a threefold level that lies clear of the other bands, so no split-off energy is given.", "Spins at the valence edge: the band's two branches lie within 1 meV of each other. Near L they have no splitting that is linear in k, or one with a coefficient under 0.05 eV Å. The fit gives about 0.023, which is too small to be resolved here.", "Spins at the conduction edge: the band's two branches lie within 1 meV of each other. Near X they have no splitting that is linear in k, or one with a coefficient under 0.05 eV Å. The fit gives about 0.012, which is too small to be resolved here.", "The remaining notes are on the crystal's structure and ground state.", "The crystal lies 62 meV per atom above another structure of this formula, one built by analogy with a form of MnIrSi, in space group Pnma."]}, "run_times": {"this_property": ["r²SCAN+SOC single point with band energies (3 atoms, 7×7×7 k-mesh, with a search for the band edges over many further k-points): 9 s on 4 vCPUs (Intel Xeon)."]}}